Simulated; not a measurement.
{"material": "amorphous Al₀.₉Zn₀.₁O₁.₂₄N₀.₁₄ on 4H-SiC", "family": "amorphous insulators on GaN and silicon carbide", "design": {"channel": "4H-SiC", "host": "Al", "guest": "Zn", "share": 0.1, "nitrogen": 0.1}, "what": "one cell of amorphous Al₀.₉Zn₀.₁O₁.₂₄N₀.₁₄", "formula": "Al47Zn5N7O65", "method": "Quenched from the melt with the learned potential PET-MAD, which also gave the vibrations, and relaxed with its cell in r²SCAN (our DFT code). The gap with vibrations is from one snapshot, so its difference from the gap at rest is noisy. A gap is at Γ. It passes over one filled level for every 20 anions, and up to as many empty ones that are spread over fewer than ten atoms. The optical permittivity is from r²SCAN in VASP.", "check_against_measurements": {"summary": "Barriers for holes were compared with 18 photoemission values from three groups, mostly of simple oxides on GaN. A change of insulator within one group's values was 0.63 eV off, against 1.03 eV for predicting no change, but among the metal oxides alone it was hardly better than predicting no change. Barriers for electrons failed the same check (1.6 eV off, no better than no change), and oxynitrides, the interface's own dipole and the other properties are unchecked.", "properties": {"barrier for holes": {"bar": "missed, with an error in a change of 0.63 eV, where 0.5 was allowed and predicting no change gives 1.03", "least_change_taken_as_resolved": "0.65 eV"}}, "failed": {"barrier for electrons": "an error in a change of 1.63 eV, against a bar of 0.50 and 1.60 for predicting no change"}}, "known_limit": "Against 12 measured cases on GaN and SiC, ten of this method's conduction edges were within about 0.8 eV, as often high as low. MgO's was about 3 eV too low, and that of an oxide of Al and Ti 1.5 eV too high. So a change in the barrier for electrons between insulators was no better than predicting none.", "caveats": ["By our own rule, a cell is partly crystallised if its cations' strongest Bragg peak is over half a perfect crystal's. Glassy ones have 0.15 to 0.4 of it, and some lie between.", "The hybrid's gaps of these glasses can miss those of real films by about 2 eV either way. Silica's is 9.9 eV against a measured 8.9 (Afanas'ev and Stesmans, 2000), and MgO's barriers on GaN are 2.3 eV for holes and 0.1 for electrons, against a measured 1.2 and 2.8 (Supardan and colleagues, 2019)."], "quench_ps": 14.4, "partly_crystallised": false, "gap_ev": {"r2scan": 3.553, "hse06": 4.578, "dielectric_dependent_pbe0": 6.36, "dielectric_dependent_pbe0_with_vibrations": 6.071}, "cations": {"Al": {"anions_around": 4.298, "median_bond_angstrom": 1.806}, "Zn": {"anions_around": 3.6, "median_bond_angstrom": 1.969}}, "largest_force_left_ev_angstrom": 0.049, "structure_from_learned_potential": {"lattice_angstrom": [[11.499, 0.0, 0.0], [0.0, 11.499, 0.0], [0.0, 0.0, 11.499]], "sites_fractional": [["Zn", 0.5561, 0.6724, 0.1303], ["O", 0.305, 0.5407, 0.5778], ["Al", 0.8882, 0.1968, 0.4673], ["O", 0.9243, 0.5238, 0.3068], ["Al", 0.8778, 0.5794, 0.17], ["O", 0.2201, 0.1689, 0.5898], ["O", 0.1698, 0.9298, 0.9251], ["Al", 0.6942, 0.249, 0.9169], ["Al", 0.7505, 0.0288, 0.2962], ["O", 0.9377, 0.547, 0.0249], ["O", 0.0385, 0.5646, 0.5], ["O", 0.0496, 0.8103, 0.3636], ["Al", 0.9049, 0.3633, 0.2722], ["Al", 0.1091, 0.7405, 0.2421], ["O", 0.0482, 0.9548, 0.713], ["Al", 0.0475, 0.9696, 0.3922], ["O", 0.5386, 0.9222, 0.8274], ["Zn", 0.0017, 0.7322, 0.4969], ["O", 0.41, 0.287, 0.4144], ["Al", 0.1874, 0.0137, 0.6458], ["O", 0.6528, 0.5435, 0.3625], ["O", 0.1918, 0.1256, 0.7941], ["O", 0.6204, 0.3647, 0.5298], ["Al", 0.4489, 0.0031, 0.7268], ["O", 0.4342, 0.1637, 0.715], ["O", 0.9704, 0.9454, 0.9911], ["Al", 0.7875, 0.8558, 0.4713], ["O", 0.7864, 0.554, 0.5612], ["N", 0.4292, 0.9762, 0.3868], ["N", 0.545, 0.4999, 0.1408], ["O", 0.6894, 0.7363, 0.7817], ["Al", 0.2158, 0.4866, 0.8304], ["Al", 0.1192, 0.1661, 0.2074], ["O", 0.7774, 0.8362, 0.9931], ["O", 0.6096, 0.2942, 0.281], ["O", 0.6953, 0.5893, 0.9624], ["Al", 0.5781, 0.1797, 0.173], ["Al", 0.3018, 0.3779, 0.3596], ["O", 0.9453, 0.7266, 0.6535], ["O", 0.4732, 0.3862, 0.6958], ["Al", 0.4239, 0.532, 0.6757], ["O", 0.647, 0.1947, 0.0469], ["Al", 0.3911, 0.6208, 0.474], ["Zn", 0.3699, 0.1275, 0.3461], ["O", 0.4278, 0.1651, 0.1819], ["O", 0.3137, 0.9527, 0.6954], ["Al", 0.5139, 0.9195, 0.2608], ["O", 0.1834, 0.3753, 0.4695], ["Al", 0.4555, 0.8871, 0.9525], ["O", 0.9612, 0.7232, 0.1466], ["Al", 0.3058, 0.7951, 0.1299], ["O", 0.0667, 0.017, 0.2401], ["Al", 0.4264, 0.3923, 0.8427], ["Al", 0.6938, 0.6901, 0.3154], ["O", 0.5717, 0.1578, 0.519], ["O", 0.0353, 0.7276, 0.8812], ["O", 0.8052, 0.1578, 0.3479], ["N", 0.7885, 0.9725, 0.7426], ["O", 0.0284, 0.1357, 0.4459], ["Al", 0.8394, 0.8161, 0.1301], ["Al", 0.9035, 0.5069, 0.46], ["O", 0.5204, 0.5882, 0.5669], ["O", 0.3863, 0.035, 0.9498], ["O", 0.8915, 0.3512, 0.436], ["O", 0.1882, 0.5719, 0.9583], ["Al", 0.5532, 0.0078, 0.4862], ["Al", 0.6488, 0.4401, 0.2443], ["O", 0.5532, 0.9531, 0.624], ["N", 0.1103, 0.5153, 0.723], ["O", 0.7246, 0.7938, 0.5923], ["Al", 0.1551, 0.497, 0.5724], ["Al", 0.6453, 0.5131, 0.5153], ["O", 0.8301, 0.923, 0.2316], ["Al", 0.0451, 0.8831, 0.8622], ["Al", 0.3552, 0.0657, 0.0992], ["Al", 0.7795, 0.1335, 0.7405], ["N", 0.0297, 0.2986, 0.206], ["O", 0.3358, 0.7909, 0.9651], ["O", 0.5696, 0.7747, 0.2761], ["O", 0.8639, 0.5755, 0.7869], ["Zn", 0.1217, 0.4328, 0.1832], ["O", 0.2817, 0.3401, 0.8191], ["O", 0.4118, 0.9181, 0.138], ["Al", 0.2329, 0.062, 0.9206], ["Al", 0.3011, 0.8737, 0.4184], ["O", 0.383, 0.5256, 0.3545], ["Al", 0.3294, 0.6412, 0.9547], ["Al", 0.0981, 0.9612, 0.0806], ["O", 0.6853, 0.9579, 0.4215], ["O", 0.29, 0.4024, 0.2064], ["O", 0.87, 0.1461, 0.6144], ["Al", 0.6593, 0.8774, 0.7137], ["O", 0.6131, 0.0377, 0.2266], ["N", 0.1994, 0.0959, 0.0795], ["O", 0.5538, 0.7773, 0.0042], ["O", 0.6602, 0.2284, 0.754], ["O", 0.537, 0.3566, 0.9308], ["O", 0.1795, 0.9572, 0.486], ["O", 0.1499, 0.8114, 0.1055], ["O", 0.7875, 0.4281, 0.184], ["Al", 0.0078, 0.6301, 0.7595], ["Al", 0.9137, 0.9878, 0.6435], ["Al", 0.2864, 0.2154, 0.7227], ["O", 0.2643, 0.7978, 0.2824], ["Al", 0.0644, 0.6532, 0.0303], ["O", 0.8125, 0.7299, 0.3956], ["O", 0.361, 0.643, 0.1142], ["O", 0.753, 0.6768, 0.1743], ["O", 0.8163, 0.1574, 0.8867], ["N", 0.3785, 0.5487, 0.8317], ["O", 0.9182, 0.9371, 0.4969], ["O", 0.2205, 0.2001, 0.3264], ["Al", 0.5515, 0.2564, 0.6503], ["Al", 0.7951, 0.6763, 0.6745], ["O", 0.355, 0.7595, 0.4954], ["Zn", 0.8211, 0.9888, 0.9208], ["Al", 0.5594, 0.276, 0.4233], ["Al", 0.3918, 0.5156, 0.1971], ["Al", 0.8289, 0.5167, 0.9206], ["Al", 0.6805, 0.7389, 0.9315], ["Al", 0.1543, 0.2201, 0.4634], ["Al", 0.6228, 0.4579, 0.0041], ["O", 0.1261, 0.5989, 0.1764], ["O", 0.7533, 0.388, 0.9431]]}, "structure_after_r2scan": {"lattice_angstrom": [[11.716, 0.067, 0.129], [0.067, 11.267, -0.18], [0.129, -0.18, 11.54]], "sites_fractional": [["Zn", 0.5545, 0.6752, 0.1276], ["O", 0.3063, 0.5413, 0.5787], ["Al", 0.8905, 0.1986, 0.4719], ["O", 0.9278, 0.5251, 0.3073], ["Al", 0.8805, 0.5768, 0.1721], ["O", 0.2185, 0.1697, 0.5926], ["O", 0.1708, 0.9224, 0.92], ["Al", 0.6847, 0.2484, 0.9159], ["Al", 0.7473, 0.0319, 0.2994], ["O", 0.9349, 0.5432, 0.0233], ["O", 0.0417, 0.5672, 0.5008], ["O", 0.0487, 0.8082, 0.3652], ["Al", 0.9071, 0.3611, 0.2751], ["Al", 0.1091, 0.7415, 0.2404], ["O", 0.049, 0.9535, 0.7132], ["Al", 0.0493, 0.9699, 0.3943], ["O", 0.5346, 0.9191, 0.8236], ["Zn", 0.0075, 0.7385, 0.5039], ["O", 0.4117, 0.2892, 0.4129], ["Al", 0.1878, 0.0116, 0.6483], ["O", 0.6518, 0.5476, 0.3612], ["O", 0.1957, 0.1201, 0.7957], ["O", 0.6236, 0.3674, 0.5281], ["Al", 0.4472, 0.9975, 0.7232], ["O", 0.4331, 0.1607, 0.7158], ["O", 0.9737, 0.9532, 0.9881], ["Al", 0.7888, 0.8566, 0.4722], ["O", 0.7875, 0.5558, 0.5596], ["N", 0.4301, 0.9744, 0.39], ["N", 0.5474, 0.4996, 0.1419], ["O", 0.6897, 0.7368, 0.7816], ["Al", 0.2154, 0.4883, 0.8259], ["Al", 0.1206, 0.1634, 0.2117], ["O", 0.7827, 0.837, 0.9918], ["O", 0.6085, 0.294, 0.2797], ["O", 0.6927, 0.5934, 0.9607], ["Al", 0.5728, 0.1795, 0.1715], ["Al", 0.3014, 0.3736, 0.3559], ["O", 0.9442, 0.7268, 0.6586], ["O", 0.4715, 0.3849, 0.6928], ["Al", 0.423, 0.5332, 0.6739], ["O", 0.6323, 0.1882, 0.0399], ["Al", 0.3935, 0.6184, 0.475], ["Zn", 0.3731, 0.1277, 0.3504], ["O", 0.4255, 0.1662, 0.1842], ["O", 0.3156, 0.9486, 0.6867], ["Al", 0.5119, 0.9222, 0.2585], ["O", 0.1859, 0.376, 0.4681], ["Al", 0.4566, 0.8877, 0.9515], ["O", 0.9621, 0.7253, 0.1448], ["Al", 0.3053, 0.7973, 0.1315], ["O", 0.0679, 0.0138, 0.2424], ["Al", 0.4242, 0.3928, 0.8397], ["Al", 0.6935, 0.6934, 0.3119], ["O", 0.567, 0.1589, 0.5168], ["O", 0.0309, 0.7254, 0.8831], ["O", 0.807, 0.1591, 0.3554], ["N", 0.79, 0.9715, 0.7436], ["O", 0.0301, 0.1361, 0.4486], ["Al", 0.8384, 0.8141, 0.1288], ["Al", 0.9083, 0.5115, 0.4599], ["O", 0.5193, 0.5896, 0.5667], ["O", 0.3838, 0.0344, 0.9511], ["O", 0.8967, 0.3535, 0.4385], ["O", 0.1869, 0.5735, 0.9566], ["Al", 0.5527, 0.0048, 0.4862], ["Al", 0.6519, 0.4393, 0.2421], ["O", 0.5567, 0.9519, 0.6228], ["N", 0.1104, 0.5129, 0.7217], ["O", 0.7284, 0.7927, 0.5921], ["Al", 0.1574, 0.4997, 0.5715], ["Al", 0.6481, 0.5179, 0.5132], ["O", 0.8276, 0.9281, 0.2269], ["Al", 0.0453, 0.8824, 0.8611], ["Al", 0.3512, 0.0685, 0.1004], ["Al", 0.7793, 0.1349, 0.7413], ["N", 0.0334, 0.2965, 0.2099], ["O", 0.3404, 0.7917, 0.9687], ["O", 0.571, 0.7776, 0.2724], ["O", 0.8625, 0.5712, 0.7873], ["Zn", 0.1237, 0.4302, 0.1847], ["O", 0.282, 0.3398, 0.8203], ["O", 0.4084, 0.9216, 0.1424], ["Al", 0.2332, 0.0567, 0.9216], ["Al", 0.3013, 0.8741, 0.4185], ["O", 0.3835, 0.5242, 0.3526], ["Al", 0.3257, 0.6403, 0.9559], ["Al", 0.0973, 0.9598, 0.0795], ["O", 0.6869, 0.9581, 0.4232], ["O", 0.2915, 0.4001, 0.2044], ["O", 0.8721, 0.1472, 0.6178], ["Al", 0.6606, 0.8784, 0.7129], ["O", 0.6115, 0.041, 0.2321], ["N", 0.1986, 0.0935, 0.0802], ["O", 0.5584, 0.7881, 0.0083], ["O", 0.6565, 0.226, 0.7532], ["O", 0.5345, 0.3613, 0.9251], ["O", 0.1782, 0.9562, 0.4873], ["O", 0.1518, 0.8103, 0.1044], ["O", 0.792, 0.4238, 0.1896], ["Al", 0.0038, 0.6261, 0.7605], ["Al", 0.9159, 0.9854, 0.6471], ["Al", 0.2868, 0.2121, 0.7239], ["O", 0.2608, 0.8003, 0.282], ["Al", 0.0614, 0.6507, 0.0292], ["O", 0.8108, 0.7311, 0.389], ["O", 0.3613, 0.6399, 0.1124], ["O", 0.7566, 0.6755, 0.1718], ["O", 0.8111, 0.1613, 0.8871], ["N", 0.3753, 0.551, 0.8288], ["O", 0.9195, 0.9342, 0.4998], ["O", 0.2228, 0.1968, 0.3286], ["Al", 0.5507, 0.2528, 0.6504], ["Al", 0.7968, 0.6761, 0.6756], ["O", 0.3541, 0.7596, 0.4926], ["Zn", 0.8245, 0.9922, 0.922], ["Al", 0.559, 0.2793, 0.4234], ["Al", 0.394, 0.513, 0.1967], ["Al", 0.8261, 0.5149, 0.9217], ["Al", 0.6818, 0.7449, 0.9309], ["Al", 0.1552, 0.2191, 0.4667], ["Al", 0.6181, 0.463, 0.0001], ["O", 0.1237, 0.5971, 0.1732], ["O", 0.7471, 0.3874, 0.9463]]}, "run_times": ["r²SCAN and HSE06 on the channel's crystal in our DFT code (8 atoms): 8 s on 16 vCPUs (Intel Xeon).", "melt, quench and vibrations of the glass with PET-MAD, 6 runs (124 atoms): 5,205 to 5,623 s each on 4 vCPUs (AMD EPYC).", "r²SCAN relaxation of the glass in our DFT code, 6 runs (124 atoms): 163 to 398 s each on 16 vCPUs (Intel Xeon).", "levels of the glass in our DFT code, once with HSE06 and twice with dielectric-dependent PBE0, 6 runs (124 atoms): 211 to 761 s each on 16 vCPUs (Intel Xeon).", "melt and quench of the insulator on the channel with PET-MAD, 10 runs (296 atoms): 1,237 to 4,308 s each on 16 vCPUs (AMD EPYC).", "r²SCAN relaxation of the stack in our DFT code, 10 runs (392 atoms): 179 to 520 s each on 16 vCPUs (Intel Xeon)."]}